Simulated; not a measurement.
{"formula": "C22H26CdN4O6", "space_group": "C2", "property": "band gap", "method": {"name": "HSE06, without phonons or spin–orbit coupling, but for the values that name the coupling", "program": "dft"}, "notes": ["HSE06's band edges were sought on its k-mesh, at points where the ground state's bands lie at or near their edges, and where its own levels pointed to a narrower gap. So a place that symmetry doesn't fix is usually taken from those bands, and is only rough.", "Coordinates of k are in the reciprocal axes of the conventional cell."], "caution": "The crystal's structure or ground state is in some doubt; see the notes after the results.", "structure": {"cell": {"a": 27.44, "b": 5.269, "c": 7.535, "beta": 100.31}, "sites": [["N", "4c", 0.0515, 0, 0.9009], ["N", "4c", 0.0911, 0.245, 0.5178], ["H", "4c", -0.0008, 0.1162, 0.6818], ["H", "4c", 0.0518, 0.1585, 0.9793], ["H", "4c", 0.043, 0.8926, 0.6306], ["H", "4c", 0.086, 0.9231, 0.9283], ["H", "4c", 0.0851, 0.0779, 0.4477], ["H", "4c", 0.1257, 0.5955, 0.5324], ["H", "4c", 0.1418, 0.1877, 0.2605], ["H", "4c", 0.1284, 0.4395, 0.9885], ["H", "4c", 0.184, 0.2791, 0.4547], ["H", "4c", 0.157, 0.7757, 0.8064], ["H", "4c", 0.2278, 0.7051, 0.4561], ["H", "4c", 0.2219, 0.0803, -0.0521], ["H", "4c", 0.2576, 0.0402, 0.2705], ["Cd", "2a", 0, 0.7155, 0], ["C", "4c", 0.0382, 0.062, 0.7086], ["C", "4c", 0.0669, 0.2862, 0.6557], ["C", "4c", 0.0729, 0.5742, 0.2876], ["C", "4c", 0.1126, 0.4516, 0.431], ["C", "4c", 0.1555, 0.3499, 0.3456], ["C", "4c", 0.1568, 0.5697, 0.0515], ["C", "4c", 0.176, 0.5474, 0.2353], ["C", "4c", 0.1729, 0.7611, 0.9487], ["C", "4c", 0.2125, 0.7191, 0.3131], ["C", "4c", 0.209, 0.9318, 0.0274], ["C", "4c", 0.229, 0.9086, 0.2098], ["O", "4c", 0.0484, 0.4272, 0.1708], ["O", "4c", 0.0664, 0.8088, 0.2896], ["O", "4c", 0.0673, 0.491, 0.7357]], "relaxed_in": "r²SCAN+rVV10", "starting_structure": "a measured one from the Crystallography Open Database"}, "values": {"band_gap_eV": 5.22, "gap_type": "indirect", "valence_top_at": "zone-boundary point k = (0.5, 0.5, 0)", "conduction_bottom_at": "Γ", "least_direct_gap_eV": 5.27, "least_direct_gap_at": "near k = (0.17, 0, −0.17)", "band_gap_with_spin_orbit_eV": 5.22}, "ground_state": {"method": "r²SCAN+rVV10", "program": "dft", "energy_above_hull_meV_per_atom": 134, "band_gap_eV": 4.09, "magnetic_order": "none"}, "notes_on_the_results": {"notes": ["Spin–orbit coupling doesn't change the gap in r²SCAN on this structure, and so is taken not to change HSE06's.", "The remaining notes are on the crystal's structure and ground state.", "The crystal's relaxation moved far from the starting structure.", "Its volume ends 7% smaller than in the measured structure from which it began. The calculation leaves out thermal and zero-point expansion."], "on_the_method": {"known_error": "In our tests on crystals other than halides to which it gave 4 to 6 eV, HSE06 missed 14 measured band gaps by 0.4 eV on average, nearly always too narrow, and 28 edges of absorption by as much, either way."}}, "run_times": {"this_property": ["HSE06 single point with band energies (59 atoms, 15 k-points, bands at 8 k-points): 91 s on 16 vCPUs (AMD EPYC).", "r²SCAN single point, 2 runs (59 atoms): 12 s (25 k-points) and 22 s (80 k-points) on 16 vCPUs (AMD EPYC).", "r²SCAN single point with band energies, 2 runs (59 atoms, 25 k-points): 25 s (bands at 32 k-points) and 35 s (bands at 52 k-points) on 16 vCPUs (AMD EPYC).", "r²SCAN+SOC single point with band energies (59 atoms, 25 k-points, with a search for the band edges over many further k-points): 2.6 min on 16 vCPUs (AMD EPYC).", "Together these used 91 vCPU-minutes.", "Of these, the runs added for a study of the band edges with spin–orbit coupling (methods run: r²SCAN, r²SCAN+SOC) used 67 vCPU-minutes.", "A calculation may also rest on runs that weren't added for it."]}}